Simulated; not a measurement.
{"formula": "K2Be2O3", "space_group": "P2_1/c", "property": "band gap", "method": {"name": "HSE06, without phonons or spin–orbit coupling, but for the values that name the coupling", "program": "dft", "known_error": "In our tests on four oxides of alkali or alkaline-earth metals to which it gave over 4 eV, HSE06 was 1.0 to 1.7 eV narrower than the measured band gap."}, "notes": ["Coordinates of k are in the reciprocal axes of the conventional cell.", "In hindsight, the tests on four oxides probably overstate HSE06's error by about a fifth, since for Li₂O and CaO they set its indirect gap against a measured one that is probably direct. With its direct gaps for those two, HSE06 is about 0.8 to 1.35 eV too narrow."], "caution": "The crystal's structure or ground state is in some doubt; see the notes after the results.", "values": {"band_gap_eV": 5.1, "gap_type": "indirect", "valence_top_at": "zone-boundary point k = (0.5, 0, 0)", "conduction_bottom_at": "Γ", "least_direct_gap_eV": 5.3, "least_direct_gap_at": "Γ", "band_gap_with_spin_orbit_eV": 5.1}, "structure": {"cell": {"a": 5.247, "b": 6.746, "c": 5.255, "beta": 94.78}, "sites": [["K", "4e", 0.2571, 0.1168, 0.4729], ["Be", "4e", 0.2123, 0.6587, 0.496], ["O", "2a", 0, 0, 0], ["O", "4e", 0.31, 0.733, 0.2442]], "relaxed_in": "r²SCAN", "starting_structure": "a guess, made by putting other elements into a known structure and scaling its cell"}, "ground_state": {"method": "r²SCAN", "program": "dft", "energy_above_hull_meV_per_atom": 13, "band_gap_eV": 4.13, "magnetic_order": "none"}, "notes_on_the_results": {"notes": ["Spin–orbit coupling doesn't change the gap in r²SCAN on this structure, and so is taken not to change HSE06's.", "The remaining notes are on the crystal's structure and ground state.", "The crystal's relaxation moved far from the starting structure."]}, "run_times": {"this_property": ["HSE06 single point with band energies (14 atoms, 36 k-points, bands at 4 k-points): 10 s on 16 vCPUs (Intel Xeon).", "r²SCAN+SOC single point with band energies (14 atoms, 60 k-points, with a search for the band edges over many further k-points): 15 s on 16 vCPUs (Intel Xeon).", "Together these used 6.7 vCPU-minutes.", "Of these, the runs added for a study of the band edges with spin–orbit coupling (methods run: r²SCAN+SOC) used 4.0 vCPU-minutes.", "A calculation may also rest on runs that weren't added for it."]}}